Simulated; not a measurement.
{"title": "Ge in place of Si, by its depth in H-covered 4H-SiC(0001)", "sort": "surface segregation", "process": "epitaxy on 4H-SiC from the vapour, or its doping, pretreatment or contamination", "equation": "Ge (deep) + Si (shallow) → Ge (shallow) + Si (deep)", "surface": "H-covered 4H-SiC(0001): the face that ends in Si. Each dangling bond bears H.", "series": [{"series": "surface segregation, as the dopant changes (its sublattice: Si sites; crystal: 4H-SiC; face: (0001); cover: H)", "what_changes": "the dopant", "here": "Ge"}, {"series": "surface segregation, as the face changes (dopant: Ge; its sublattice: Si sites; crystal: 4H-SiC; cover: H)", "what_changes": "the face", "here": "(0001)"}], "method": {"slab": "The slab has 10 atomic layers, and was built at the bulk's r²SCAN+rVV10 lattice constants. Its lowest two layers are held, as is the underside's ending of H. The top's reconstruction and cover were chosen, and weren't tested against others. The dopant was relaxed from the lattice's sites. No other form, such as an interstitial, was searched for. For this record DFT relaxed all but the 36 held atoms of the slab's 144 (GeSi₅₉C₆₀H₂₄), in a periodic cell of 10.65 by 10.65 Å at 120° (0.98 nm²) that is 25 Å high.", "dft": "Plane-wave PAW DFT in our DFT code, with a cutoff of 510 eV (around which the plane waves fade out), a 2×2 mesh of k-points shifted from Γ by 0.5 and 0.5 of a step, Gaussian smearing of 0.02 eV and a dipole correction. Structures were converged on r²SCAN+rVV10's own forces, to 0.03 eV/Å unless a doubt says otherwise, by our optimiser, in which a learned potential only chooses the next point. Each energy is then a single point with a search for lower electronic states, magnetic ones included. The values in HSE06-D3(BJ), rev-vdW-DF2, RPBE and ωB97M-V are such single points on r²SCAN+rVV10's structures, and not those methods' own minima or saddles. RPBE has no dispersion term, so can put a state that dispersion binds, as it does a large adsorbed molecule, far too high.", "search": "Each slab was relaxed by DFT from the built lattice, with no search for rebuilt forms, so a lower form may exist."}, "known_errors": ["This sort of step missed our check against measurements. Against 6 measured segregation enthalpies on Si(001) and Ge(001), r²SCAN+rVV10 was off by 0.29 eV on average (53% of their mean size), and too low in 4. On the same structures the error was 0.30 eV (53%) in HSE06-D3(BJ), 0.26 eV (47%) in rev-vdW-DF2, 0.28 eV (51%) in RPBE. Of 9 differences over 0.3 eV between those cases, r²SCAN+rVV10 had the right sign in 8, and was off by 0.39 eV (72%) on average. The references are all one laboratory's, from growth that may not have reached equilibrium, and no compound was checked.", "On our structures, mostly of non-metals, VASP's single points repeated 133 of r²SCAN+rVV10's barriers to 0.008 eV on average (1% of their mean size), and 159 reaction energies to 0.012 eV (1%). A finer k-mesh moved such values by under 0.01 eV on average (under 1%), and by 0.17 eV at most.", "Segregation energies can depend more on the k-mesh than that average, where the dopant gives a carrier. A dopant can also give its carrier to the surface's own states, and its energy then needn't have levelled off by the deep reference's layer.", "Energies are electronic ones, extrapolated to no smearing, with no zero-point, thermal or entropy terms and no spin–orbit coupling. They hold for this slab and coverage, and the slab's size wasn't varied for this case."], "values": [{"quantity": "segregation energy to the top atomic layer", "definition": "The neutral slab's energy with the Ge atom there, less that with it in the fifth atomic layer, so it's negative where the shallower site is favoured. There is one Ge atom to 98 Å² of the face, so neither state is the dilute bulk's. The polytype's hexagonal and cubic sites alternate with depth, so a value may include their difference. In a covered site the Ge atom starts bonded to that site's H.", "eV": {"r²SCAN+rVV10": -0.2, "HSE06-D3(BJ)": -0.21, "rev-vdW-DF2": -0.21, "RPBE": -0.2, "ωB97M-V": -0.22}, "agreement": "The slab's 4 methods with dispersion agree on the sign, and span 0.02 eV, or 10% of r²SCAN+rVV10's value. RPBE, without dispersion, has the same sign as r²SCAN+rVV10."}, {"quantity": "segregation energy to the third atomic layer", "definition": "As for the value before, at this site.", "eV": {"r²SCAN+rVV10": 0.01, "HSE06-D3(BJ)": 0.02, "rev-vdW-DF2": 0.01, "RPBE": 0.01, "ωB97M-V": 0.02}, "agreement": "The slab's 4 methods with dispersion agree on the sign, and span 0.01 eV."}], "states": {"about": "All of these are r²SCAN+rVV10's, unless a key names another method. An atom's number is its place in the cell, and a bonded neighbour is any atom within about 1.3 times the sum of the covalent radii, which at a saddle can be a mere contact. A slab's gap and edges are those of the whole thin slab at its k-points, surface states and underside included, so they aren't the material's own. Those points omit Γ, so they can overstate even the slab's gap, and serve only to compare states. The dipole is the whole cell's, and is positive where its positive end is on top.", "each": [{"state": "Ge in the top atomic layer", "formula": "GeSi₅₉C₆₀H₂₄", "forms_relaxed_by_dft": 1, "bonded_neighbours_Å": {"Ge5": "H143 1.53, C18 1.96, C19 1.96, C15 1.96"}, "bader_charges_e": {"Ge5": 1.49}, "gap_eV": {"r²SCAN+rVV10": 3.1, "HSE06-D3(BJ)": 3.68}, "band_edges_from_the_vacuum_eV": {"r²SCAN+rVV10": {"highest_filled": -6.16, "lowest_empty": -3.07}, "HSE06-D3(BJ)": {"highest_filled": -6.52, "lowest_empty": -2.84}}, "dipole_e_Å": -1.04, "positions_Å": "Ge5 1.78 3.08 17.83; C15 0.86 1.49 17.14; C18 3.60 3.08 17.14; C19 0.86 4.66 17.14; H143 1.78 3.07 19.37"}, {"state": "Ge in the third atomic layer", "formula": "GeSi₅₉C₆₀H₂₄", "forms_relaxed_by_dft": 1, "bonded_neighbours_Å": {"Ge27": "C37 1.95, C39 1.95, C41 1.95, C15 1.97"}, "bader_charges_e": {"Ge27": 1.56}, "gap_eV": {"r²SCAN+rVV10": 3.08, "HSE06-D3(BJ)": 3.66}, "band_edges_from_the_vacuum_eV": {"r²SCAN+rVV10": {"highest_filled": -6.2, "lowest_empty": -3.12}, "HSE06-D3(BJ)": {"highest_filled": -6.55, "lowest_empty": -2.89}}, "dipole_e_Å": -1.06, "positions_Å": "C15 0.89 1.54 17.27; Ge27 0.89 1.54 15.29; C37 -0.03 -0.05 14.62; C39 2.72 1.54 14.62; C41 -0.03 3.13 14.62"}, {"state": "Ge in the fifth atomic layer", "formula": "GeSi₅₉C₆₀H₂₄", "forms_relaxed_by_dft": 1, "bonded_neighbours_Å": {"Ge51": "C66 1.95, C61 1.95, C63 1.95, C39 1.96"}, "bader_charges_e": {"Ge51": 1.54}, "gap_eV": {"r²SCAN+rVV10": 3.11, "HSE06-D3(BJ)": 3.7}, "band_edges_from_the_vacuum_eV": {"r²SCAN+rVV10": {"highest_filled": -6.2, "lowest_empty": -3.09}, "HSE06-D3(BJ)": {"highest_filled": -6.56, "lowest_empty": -2.86}}, "dipole_e_Å": -1.06, "positions_Å": "C39 2.66 1.54 14.71; Ge51 2.66 1.54 12.75; C61 3.58 -0.05 12.09; C63 0.82 1.54 12.09; C66 3.58 3.13 12.09"}]}, "run_times": ["r²SCAN+rVV10 relaxation in our DFT code, with the learned potential PET-MAD choosing the steps, 3 runs (144 atoms): 55 to 151 s each on 16 vCPUs (AMD EPYC, Intel Xeon).", "r²SCAN+rVV10 single point in our DFT code, with a search for lower electronic states, 3 runs (144 atoms): 65 to 202 s each on 16 vCPUs (AMD EPYC, Intel Xeon).", "rev-vdW-DF2 single point in our DFT code, with a search for lower electronic states, 3 runs (144 atoms): 56 to 112 s each on 16 vCPUs (AMD EPYC, AMD EPYC 9755, Intel Xeon).", "RPBE single point in our DFT code, with a search for lower electronic states, 3 runs (144 atoms): 55 to 152 s each on 16 vCPUs (AMD EPYC, Intel Xeon).", "HSE06-D3(BJ) single point in our DFT code, with a search for lower electronic states, 3 runs (144 atoms): 471 to 874 s each on 16 vCPUs (AMD EPYC 9755, Intel Xeon).", "ωB97M-V single point in our DFT code, with a search for lower electronic states, 3 runs (144 atoms): 1,566 to 5,042 s each on 16 vCPUs (AMD EPYC, Intel Xeon)."]}